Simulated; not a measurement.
{"material": "β-Al₀.₂₅Ga₁.₇₅O₃/β-Al₀.₅In₀.₂₅Ga₁.₂₅O₃ on β-Ga₂O₃(010)", "family": "junctions of β-Ga₂O₃'s alloys", "design": {"substrate": "beta-Ga2O3", "face": "010", "first": "beta-Al0.25Ga1.75O3", "second": "beta-Al0.5In0.25Ga1.25O3"}, "junction": "β-Al₀.₂₅Ga₁.₇₅O₃/β-Al₀.₅In₀.₂₅Ga₁.₂₅O₃ on β-Ga₂O₃(010)", "structure": "β-gallia", "substrate": "β-Ga₂O₃", "face": "(010)", "method": {"program": "dft", "version": "0.2.0 for most permittivities and relaxations of superlattices", "settings": "PAW at 520 eV. Each layer is relaxed in r²SCAN as a strained bulk crystal. Its band edges are those of a dielectric-dependent hybrid, which is PBE0 with its share of exact exchange set once to the inverse of the layer's electronic permittivity in r²SCAN. r²SCAN adds the shifts from a finer k-mesh and from spin–orbit coupling. The potentials at the atoms of an r²SCAN superlattice line up the two layers, whose middles are held while the interfaces relax, and the barriers are the mean of its two interfaces'."}, "check_against_measurements": {"summary": "The barrier for electrons was compared with 10 measured junctions of β-(Al,Ga)₂O₃ on β-Ga₂O₃ (Bhuiyan et al., 2020, 2021 and 2023; Wakabayashi et al., 2018), each a valence offset from photoemission plus measured gaps, with up to 52% Al, which was rounded to eighths. Its mean error was 0.07 eV in a value and 0.12 eV in a change between two junctions, but nine of the ten come from one laboratory and are uncertain by 0.15 to 0.2 eV, and four are on (100), which isn't offered here since its calculated value depends by up to 0.2 eV on where the alloy's cell is cut. The barrier for holes, on which the type of alignment rests, failed its check, and the face's effect, alloys with In or more Al, other substrates and the gaps are unchecked.", "properties": {"barrier for electrons": {"bar": "met", "least_change_taken_as_resolved": "0.2 eV"}}, "failed": {"barrier for holes": "an error in a change of 0.133 eV, against a bar of 0.06 and 0.125 for predicting no change"}}, "warnings": "An alloy is one small ordered cell, the interfaces are undoped, and the atoms don't vibrate. Whether a layer could be grown, or would relax its strain, separate or take another structure, is untested.", "definitions": "The barrier for electrons is the second layer's conduction edge less the first's, and that for holes is the first's valence edge less the second's. Of the four methods, the last is the result, and the only one that the check against measurements speaks of. The substrate only sets the lattice in the plane. Strain is positive under tension, against a lattice that in an alloy is interpolated linearly between calculated ones.", "barriers_from_the_first_layer_into_the_second_eV": {"r²SCAN": {"electrons": 0.008, "holes": -0.11}, "HSE06": {"electrons": -0.023, "holes": -0.115}, "dielectric-dependent hybrid": {"electrons": 0.001, "holes": -0.069}, "that hybrid with spin–orbit coupling": {"electrons": 0.001, "holes": -0.069}}, "calculated_alignment": "between straddling and staggered, as one barrier is under 0.1 eV", "layers": [{"material": "β-Al₀.₂₅Ga₁.₇₅O₃", "is_an_ordered_model_of_an_alloy": true, "strains_along_the_cell_vectors_in_the_plane_percent": [0.41, 0.46], "principal_strains_in_the_plane_percent": [0.41, 0.48], "strain_along_the_growth_percent": -0.43, "mean_bonds_A": {"Al–O": 1.945, "Ga–O": 1.997, "Ga–O in tetrahedra": 1.846}, "electronic_permittivity_r2scan": 3.67, "share_of_exact_exchange": 0.272, "orbitals_of_the_edges_r2scan": {"valence": {"O 2p": 0.985, "Ga 4p": 0.006, "Ga 3d": 0.006}, "conduction": {"O 2s": 0.312, "O 2p": 0.026, "Al 3s": 0.039, "Ga 4s": 0.607, "Ga 4p": 0.015}}, "gap_eV": {"r²SCAN": 3.154, "HSE06": 4.292, "dielectric-dependent hybrid": 5.239, "that hybrid with spin–orbit coupling": 5.24}, "structure_before_relaxing_A": {"symbols": ["O", "O", "O", "O", "O", "O", "O", "O", "O", "O", "O", "O", "Al", "Ga", "Ga", "Ga", "Ga", "Ga", "Ga", "Ga"], "cell": [[5.809, 0.0, 0.0], [-2.925066, 11.899769, 0.0], [0.0, 0.0, 3.014985]], "positions": [[0.156354, 1.963462, 0.0], [2.764431, 2.05866, 0.0], [0.04208, 5.902285, 0.0], [2.841854, 5.997484, 0.0], [0.119503, 9.841109, 0.0], [2.72758, 9.936307, 0.0], [4.304387, 0.047599, 1.507493], [1.582036, 3.891225, 1.507493], [4.190113, 3.986423, 1.507493], [-1.306179, 7.913346, 1.507493], [1.301898, 8.008545, 1.507493], [-1.420453, 11.85217, 1.507493], [2.990452, 4.045922, 0.0], [-0.106518, 7.853848, 0.0], [1.356015, 1.903963, 1.507493], [1.527919, 9.995806, 1.507493], [4.354899, 1.070979, 0.0], [-1.470965, 10.82879, 0.0], [-0.008432, 4.878905, 1.507493], [2.892366, 7.020864, 1.507493]]}, "structure_after_relaxing_A": {"symbols": ["O", "O", "O", "O", "O", "O", "O", "O", "O", "O", "O", "O", "Al", "Ga", "Ga", "Ga", "Ga", "Ga", "Ga", "Ga"], "cell": [[5.809, 0.0, 0.0], [-2.925066, 11.899769, 0.0], [0.0, 0.0, 3.009877]], "positions": [[0.160487, 1.993425, 0.0], [2.79136, 2.129432, 0.0], [0.03143, 5.880489, 0.0], [2.842587, 5.92308, 0.0], [0.115785, 9.829417, 0.0], [2.735962, 9.956781, 0.0], [4.311138, 0.058715, 1.504938], [1.615019, 3.909708, 1.504938], [4.132336, 4.01775, 1.504938], [-1.324289, 7.877501, 1.504938], [1.308981, 7.993755, 1.504938], [-1.411767, 11.883042, 1.504938], [2.973799, 4.062206, 0.0], [-0.103024, 7.811971, 0.0], [1.385064, 1.917858, 1.504938], [1.520453, 10.008525, 1.504938], [4.359147, 1.108296, 0.0], [-1.46156, 10.830242, 0.0], [-0.025392, 4.829126, 1.504938], [2.881826, 6.976373, 1.504938]]}}, {"material": "β-Al₀.₅In₀.₂₅Ga₁.₂₅O₃", "is_an_ordered_model_of_an_alloy": true, "strains_along_the_cell_vectors_in_the_plane_percent": [-0.09, -0.57], "principal_strains_in_the_plane_percent": [-0.87, 0.04], "strain_along_the_growth_percent": 0.02, "mean_bonds_A": {"In–O": 2.13, "Ga–O": 1.994, "Al–O": 1.953, "Ga–O in tetrahedra": 1.843}, "electronic_permittivity_r2scan": 3.59, "share_of_exact_exchange": 0.279, "orbitals_of_the_edges_r2scan": {"valence": {"O 2p": 0.983, "Ga 3d": 0.01}, "conduction": {"O 2s": 0.295, "O 2p": 0.065, "In 5s": 0.134, "Ga 4s": 0.417, "Ga 4p": 0.007, "Al 3s": 0.076}}, "gap_eV": {"r²SCAN": 3.052, "HSE06": 4.154, "dielectric-dependent hybrid": 5.17, "that hybrid with spin–orbit coupling": 5.172}, "structure_before_relaxing_A": {"symbols": ["O", "O", "O", "O", "O", "O", "O", "O", "O", "O", "O", "O", "In", "Ga", "Al", "Al", "Ga", "Ga", "Ga", "Ga"], "cell": [[5.809, 0.0, 0.0], [-2.925066, 11.899769, 0.0], [0.0, 0.0, 3.061664]], "positions": [[0.156354, 1.963462, 0.0], [2.764431, 2.05866, 0.0], [0.04208, 5.902285, 0.0], [2.841854, 5.997484, 0.0], [0.119503, 9.841109, 0.0], [2.72758, 9.936307, 0.0], [4.304387, 0.047599, 1.530832], [1.582036, 3.891225, 1.530832], [4.190113, 3.986423, 1.530832], [-1.306179, 7.913346, 1.530832], [1.301898, 8.008545, 1.530832], [-1.420453, 11.85217, 1.530832], [2.990452, 4.045922, 0.0], [-0.106518, 7.853848, 0.0], [1.356015, 1.903963, 1.530832], [1.527919, 9.995806, 1.530832], [4.354899, 1.070979, 0.0], [-1.470965, 10.82879, 0.0], [-0.008432, 4.878905, 1.530832], [2.892366, 7.020864, 1.530832]]}, "structure_after_relaxing_A": {"symbols": ["O", "O", "O", "O", "O", "O", "O", "O", "O", "O", "O", "O", "In", "Ga", "Al", "Al", "Ga", "Ga", "Ga", "Ga"], "cell": [[5.809, 0.0, 0.0], [-2.925066, 11.899769, 0.0], [0.0, 0.0, 3.05456]], "positions": [[0.168385, 1.797324, 0.0], [2.676492, 1.885852, -0.0], [0.101921, 5.971237, 0.0], [2.877726, 6.171885, 0.0], [0.150433, 9.895926, 0.0], [2.669396, 9.965384, -0.0], [4.296772, -0.034279, 1.52728], [1.455451, 3.747541, 1.52728], [4.353559, 3.930125, 1.52728], [-1.253435, 7.993791, 1.52728], [1.32142, 8.135084, 1.52728], [-1.465268, 11.826203, 1.52728], [2.962208, 4.046652, -0.0], [-0.058073, 7.921743, 0.0], [1.294874, 1.770727, 1.52728], [1.508386, 10.041201, 1.52728], [4.322955, 0.992035, -0.0], [-1.496774, 10.805532, -0.0], [0.034747, 4.939457, 1.52728], [2.918167, 7.19427, 1.52728]]}}], "superlattice": {"thicknesses_A": {"β-Al₀.₂₅Ga₁.₇₅O₃": 10.5, "β-Al₀.₅In₀.₂₅Ga₁.₂₅O₃": 10.7}, "atoms_held": [2, 5, 9, 12, 16, 19, 22, 25, 29, 32, 36, 39, 44, 47, 50, 53, 58, 61, 64, 67, 71, 74, 78, 81, 85, 88, 93, 96, 100, 103, 107, 110, 113, 116, 121, 124, 127, 130, 135, 138], "structure_before_relaxing_A": {"symbols": ["O", "O", "O", "O", "O", "O", "O", "O", "O", "O", "O", "O", "O", "O", "O", "O", "O", "O", "O", "O", "O", "O", "O", "O", "O", "O", "O", "O", "O", "O", "O", "O", "O", "O", "O", "O", "O", "O", "O", "O", "O", "O", "Al", "Al", "Al", "Al", "Ga", "Ga", "Ga", "Ga", "Ga", "Ga", "Ga", "Ga", "Ga", "Ga", "Ga", "Ga", "Ga", "Ga", "Ga", "Ga", "Ga", "Ga", "Ga", "Ga", "Ga", "Ga", "Ga", "Ga", "O", "O", "O", "O", "O", "O", "O", "O", "O", "O", "O", "O", "O", "O", "O", "O", "O", "O", "O", "O", "O", "O", "O", "O", "O", "O", "O", "O", "O", "O", "O", "O", "O", "O", "O", "O", "O", "O", "O", "O", "O", "O", "In", "In", "In", "Ga", "Ga", "Ga", "Ga", "Al", "Al", "Al", "Al", "Al", "Al", "Al", "Ga", "Ga", "Ga", "Ga", "Ga", "Ga", "Ga", "Ga", "Ga", "Ga", "Ga", "Ga", "Ga", "Ga"], "cell": [[5.809, 0.0, 0.0], [-2.925066, 11.899769, 0.0], [0.0, 0.0, 21.22553]], "positions": [[0.160487, 1.993425, 0.0], [0.160487, 1.993425, 3.009877], [0.160487, 1.993425, 6.019754], [0.160487, 1.993425, 9.029631], [2.79136, 2.129432, 3.009877], [2.79136, 2.129432, 6.019754], [2.79136, 2.129432, 9.029631], [0.03143, 5.880489, 0.0], [0.03143, 5.880489, 3.009877], [0.03143, 5.880489, 6.019754], [0.03143, 5.880489, 9.029631], [2.842587, 5.92308, 3.009877], [2.842587, 5.92308, 6.019754], [2.842587, 5.92308, 9.029631], [0.115785, 9.829417, 0.0], [0.115785, 9.829417, 3.009877], [0.115785, 9.829417, 6.019754], [0.115785, 9.829417, 9.029631], [2.735962, 9.956781, 3.009877], [2.735962, 9.956781, 6.019754], [2.735962, 9.956781, 9.029631], [4.311138, 0.058715, 1.504938], [4.311138, 0.058715, 4.514815], [4.311138, 0.058715, 7.524692], [1.615019, 3.909708, 1.504938], [1.615019, 3.909708, 4.514815], [1.615019, 3.909708, 7.524692], [1.615019, 3.909708, 10.534569], [4.132336, 4.01775, 1.504938], [4.132336, 4.01775, 4.514815], [4.132336, 4.01775, 7.524692], [-1.324289, 7.877501, 1.504938], [-1.324289, 7.877501, 4.514815], [-1.324289, 7.877501, 7.524692], [-1.324289, 7.877501, 10.534569], [1.308981, 7.993755, 1.504938], [1.308981, 7.993755, 4.514815], [1.308981, 7.993755, 7.524692], [-1.411767, 11.883042, 1.504938], [-1.411767, 11.883042, 4.514815], [-1.411767, 11.883042, 7.524692], [-1.411767, 11.883042, 10.534569], [2.973799, 4.062206, 0.0], [2.973799, 4.062206, 3.009877], [2.973799, 4.062206, 6.019754], [2.973799, 4.062206, 9.029631], [-0.103024, 7.811971, 3.009877], [-0.103024, 7.811971, 6.019754], [-0.103024, 7.811971, 9.029631], [1.385064, 1.917858, 1.504938], [1.385064, 1.917858, 4.514815], [1.385064, 1.917858, 7.524692], [1.520453, 10.008525, 1.504938], [1.520453, 10.008525, 4.514815], [1.520453, 10.008525, 7.524692], [1.520453, 10.008525, 10.534569], [4.359147, 1.108296, 0.0], [4.359147, 1.108296, 3.009877], [4.359147, 1.108296, 6.019754], [4.359147, 1.108296, 9.029631], [-1.46156, 10.830242, 3.009877], [-1.46156, 10.830242, 6.019754], [-1.46156, 10.830242, 9.029631], [-0.025392, 4.829126, 1.504938], [-0.025392, 4.829126, 4.514815], [-0.025392, 4.829126, 7.524692], [2.881826, 6.976373, 1.504938], [2.881826, 6.976373, 4.514815], [2.881826, 6.976373, 7.524692], [2.881826, 6.976373, 10.534569], [0.168385, 1.797324, 12.06185], [0.168385, 1.797324, 15.11641], [0.168385, 1.797324, 18.17097], [2.676492, 1.885852, 12.06185], [2.676492, 1.885852, 15.11641], [2.676492, 1.885852, 18.17097], [2.676492, 1.885852, 0.0], [0.101921, 5.971237, 12.06185], [0.101921, 5.971237, 15.11641], [0.101921, 5.971237, 18.17097], [2.877726, 6.171885, 12.06185], [2.877726, 6.171885, 15.11641], [2.877726, 6.171885, 18.17097], [2.877726, 6.171885, 0.0], [0.150433, 9.895926, 12.06185], [0.150433, 9.895926, 15.11641], [0.150433, 9.895926, 18.17097], [2.669396, 9.965384, 12.06185], [2.669396, 9.965384, 15.11641], [2.669396, 9.965384, 18.17097], [2.669396, 9.965384, 0.0], [1.371706, 11.86549, 10.53457], [1.371706, 11.86549, 13.58913], [1.371706, 11.86549, 16.64369], [1.371706, 11.86549, 19.69825], [1.455451, 3.747541, 13.58913], [1.455451, 3.747541, 16.64369], [1.455451, 3.747541, 19.69825], [4.353559, 3.930125, 10.53457], [4.353559, 3.930125, 13.58913], [4.353559, 3.930125, 16.64369], [4.353559, 3.930125, 19.69825], [-1.253435, 7.993791, 13.58913], [-1.253435, 7.993791, 16.64369], [-1.253435, 7.993791, 19.69825], [1.32142, 8.135084, 10.53457], [1.32142, 8.135084, 13.58913], [1.32142, 8.135084, 16.64369], [1.32142, 8.135084, 19.69825], [-1.465268, 11.826203, 13.58913], [-1.465268, 11.826203, 16.64369], [-1.465268, 11.826203, 19.69825], [2.962208, 4.046652, 12.06185], [2.962208, 4.046652, 15.11641], [2.962208, 4.046652, 18.17097], [-0.058073, 7.921743, 12.06185], [-0.058073, 7.921743, 15.11641], [-0.058073, 7.921743, 18.17097], [-0.058073, 7.921743, 0.0], [1.294874, 1.770727, 10.53457], [1.294874, 1.770727, 13.58913], [1.294874, 1.770727, 16.64369], [1.294874, 1.770727, 19.69825], [1.508386, 10.041201, 13.58913], [1.508386, 10.041201, 16.64369], [1.508386, 10.041201, 19.69825], [4.322955, 0.992035, 12.06185], [4.322955, 0.992035, 15.11641], [4.322955, 0.992035, 18.17097], [-1.496774, 10.805532, 12.06185], [-1.496774, 10.805532, 15.11641], [-1.496774, 10.805532, 18.17097], [-1.496774, 10.805532, 0.0], [0.034747, 4.939457, 10.53457], [0.034747, 4.939457, 13.58913], [0.034747, 4.939457, 16.64369], [0.034747, 4.939457, 19.69825], [2.918167, 7.19427, 13.58913], [2.918167, 7.19427, 16.64369], [2.918167, 7.19427, 19.69825]]}, "structure_after_relaxing_A": {"symbols": ["O", "O", "O", "O", "O", "O", "O", "O", "O", "O", "O", "O", "O", "O", "O", "O", "O", "O", "O", "O", "O", "O", "O", "O", "O", "O", "O", "O", "O", "O", "O", "O", "O", "O", "O", "O", "O", "O", "O", "O", "O", "O", "Al", "Al", "Al", "Al", "Ga", "Ga", "Ga", "Ga", "Ga", "Ga", "Ga", "Ga", "Ga", "Ga", "Ga", "Ga", "Ga", "Ga", "Ga", "Ga", "Ga", "Ga", "Ga", "Ga", "Ga", "Ga", "Ga", "Ga", "O", "O", "O", "O", "O", "O", "O", "O", "O", "O", "O", "O", "O", "O", "O", "O", "O", "O", "O", "O", "O", "O", "O", "O", "O", "O", "O", "O", "O", "O", "O", "O", "O", "O", "O", "O", "O", "O", "O", "O", "O", "O", "In", "In", "In", "Ga", "Ga", "Ga", "Ga", "Al", "Al", "Al", "Al", "Al", "Al", "Al", "Ga", "Ga", "Ga", "Ga", "Ga", "Ga", "Ga", "Ga", "Ga", "Ga", "Ga", "Ga", "Ga", "Ga"], "cell": [[5.809, 0.0, 0.0], [-2.925066, 11.899769, 0.0], [0.0, 0.0, 21.22553]], "positions": [[0.182155, 1.882457, -0.082025], [0.163822, 1.977493, 2.989513], [0.160487, 1.993425, 6.019754], [0.196481, 1.897054, 9.091605], [2.786543, 2.123762, 2.997617], [2.79136, 2.129432, 6.019754], [2.76774, 2.086674, 9.065671], [0.057205, 5.933751, 0.01309], [0.030514, 5.886912, 3.00896], [0.03143, 5.880489, 6.019754], [0.057762, 5.93133, 9.004202], [2.834373, 5.924239, 3.00162], [2.842587, 5.92308, 6.019754], [2.839734, 5.933644, 9.05413], [0.12749, 9.852968, -0.06298], [0.115751, 9.827378, 3.00127], [0.115785, 9.829417, 6.019754], [0.11855, 9.846206, 9.026524], [2.729903, 9.961237, 2.994512], [2.735962, 9.956781, 6.019754], [2.738676, 9.946669, 9.050911], [4.306814, 0.055336, 1.487134], [4.311138, 0.058715, 4.514815], [4.318434, 0.064272, 7.529098], [1.599561, 3.89448, 1.490607], [1.615019, 3.909708, 4.514815], [1.608268, 3.900907, 7.52398], [1.537303, 3.805657, 10.41322], [4.124978, 4.023649, 1.52822], [4.132336, 4.01775, 4.514815], [4.132936, 4.015413, 7.495988], [-1.331912, 7.891862, 1.493411], [-1.324289, 7.877501, 4.514815], [-1.330724, 7.882064, 7.520871], [-1.296422, 7.932616, 10.538238], [1.313973, 8.012493, 1.48792], [1.308981, 7.993755, 4.514815], [1.312774, 8.004311, 7.522275], [-1.418163, 11.850492, 1.483077], [-1.411767, 11.883042, 4.514815], [-1.409531, 11.869663, 7.52668], [-1.436144, 11.875457, 10.556074], [2.953852, 4.033944, 0.053665], [2.969042, 4.053771, 3.022255], [2.973799, 4.062206, 6.019754], [2.956891, 4.034552, 8.964064], [-0.105601, 7.824862, 3.004856], [-0.103024, 7.811971, 6.019754], [-0.097479, 7.856681, 9.016883], [1.365818, 1.880834, 1.461973], [1.385064, 1.917858, 4.514815], [1.372811, 1.891219, 7.547916], [1.53356, 10.019141, 1.466488], [1.520453, 10.008525, 4.514815], [1.525888, 10.020682, 7.533227], [1.532847, 10.024441, 10.576352], [4.344038, 1.070013, -0.048712], [4.35477, 1.099512, 2.997848], [4.359147, 1.108296, 6.019754], [4.355026, 1.099602, 9.050476], [-1.461855, 10.826968, 3.005299], [-1.46156, 10.830242, 6.019754], [-1.464985, 10.835722, 9.046193], [-0.033606, 4.844808, 1.499014], [-0.025392, 4.829126, 4.514815], [-0.029877, 4.840341, 7.525808], [2.878845, 6.973006, 1.489917], [2.881826, 6.976373, 4.514815], [2.877846, 6.976257, 7.528847], [2.898509, 7.068527, 10.514897], [0.184659, 1.863939, 12.067744], [0.168385, 1.797324, 15.11641], [0.169311, 1.844472, 18.172914], [2.692931, 1.913515, 12.063719], [2.676492, 1.885852, 15.11641], [2.687914, 1.904486, 18.168655], [2.76526, 2.080271, -0.055377], [0.054131, 5.903593, 12.033255], [0.101921, 5.971237, 15.11641], [0.057103, 5.913538, 18.206389], [2.85277, 6.148572, 12.095361], [2.877726, 6.171885, 15.11641], [2.85051, 6.148761, 18.143384], [2.832515, 5.938844, -0.041587], [0.133573, 9.870379, 12.104725], [0.150433, 9.895926, 15.11641], [0.14288, 9.879114, 18.183896], [2.708303, 9.963923, 12.138706], [2.669396, 9.965384, 15.11641], [2.668026, 9.984366, 18.159525], [2.700599, 9.966557, -0.095704], [1.376829, 11.931473, 10.544201], [1.374237, 11.871168, 13.586405], [1.371706, 11.86549, 16.64369], [1.36783, 11.874464, 19.694933], [1.475594, 3.753918, 13.573853], [1.455451, 3.747541, 16.64369], [1.529098, 3.800694, 19.817594], [4.234145, 3.979463, 10.319984], [4.349754, 3.912667, 13.567452], [4.353559, 3.930125, 16.64369], [4.224084, 3.98636, 19.911742], [-1.249318, 7.970078, 13.590344], [-1.253435, 7.993791, 16.64369], [-1.292905, 7.924076, 19.699579], [1.305857, 8.038097, 10.544035], [1.313317, 8.123112, 13.592418], [1.32142, 8.135084, 16.64369], [1.320936, 8.086847, 19.690116], [-1.456905, 11.85357, 13.601161], [-1.465268, 11.826203, 16.64369], [-1.434866, 11.879377, 19.684441], [2.99272, 4.059946, 12.000098], [2.962208, 4.046652, 15.11641], [2.987586, 4.052393, 18.22301], [-0.078173, 7.870407, 12.052781], [-0.058073, 7.921743, 15.11641], [-0.07249, 7.880125, 18.187861], [-0.094324, 7.86051, -0.005257], [1.356937, 1.84186, 10.568489], [1.309329, 1.800992, 13.605025], [1.294874, 1.770727, 16.64369], [1.346636, 1.838011, 19.672684], [1.501046, 10.033152, 13.607939], [1.508386, 10.041201, 16.64369], [1.499645, 10.019695, 19.665175], [4.350245, 1.028269, 12.0837], [4.322955, 0.992035, 15.11641], [4.337614, 0.995294, 18.167606], [-1.475801, 10.832863, 12.079772], [-1.496774, 10.805532, 15.11641], [-1.492446, 10.81345, 18.17736], [-1.480386, 10.820278, -0.04274], [0.008733, 4.869602, 10.492243], [0.037548, 4.923032, 13.591342], [0.034747, 4.939457, 16.64369], [0.002961, 4.872245, 19.748106], [2.913323, 7.194475, 13.59538], [2.918167, 7.19427, 16.64369], [2.890241, 7.078872, 19.723288]]}}, "run_times": ["r²SCAN relaxation of a strained layer in the DFT code, 2 runs (20 atoms): 64 to 96 s each on 16 vCPUs (AMD EPYC, Intel Xeon).", "r²SCAN bands and permittivity of a strained layer in the DFT code, 2 runs (20 atoms): 376 to 416 s each on 16 vCPUs (AMD EPYC).", "r²SCAN, HSE06, dielectric-dependent hybrid and spin–orbit levels of a strained layer in the DFT code, 2 runs (20 atoms): 109 to 196 s each on 16 vCPUs (AMD EPYC, Intel Xeon).", "r²SCAN relaxation of the superlattice (140 atoms): 313 s on 16 vCPUs (Intel Xeon)."]}